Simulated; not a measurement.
{"formula": "Cs3TmF6", "space_group": "P-1", "property": "effective masses", "method": {"name": "r²SCAN without spin–orbit coupling or phonons, as the bare bands' conductivity masses, averaged over each edge's carriers at 300 K", "program": "Our DFT code and BoltzTraP2 26.3.1"}, "notes": ["A carrier's mass is the harmonic mean over directions.", "The distance to the next band is the least at one k-point, among the states within 0.1 eV of the edge.", "Real 4f levels, which are left out, can lie within the gap, and then take the place of a band edge.", "Coordinates of k are in the reciprocal axes of the conventional cell.", "The remaining notes are on the crystal's structure and ground state.", "Tm is calculated as trivalent, with its 4f electrons held in the core, so their moment and levels are left out. Its PAW file is pslibrary's, regenerated with an added f projector that was set by agreement with VASP.", "Tm's empty 4f level may really lie below the conduction band, and narrow the gap.", "The gap in r²SCAN is usually too narrow, unless a real 4f level lies inside it."], "caution": "Some of these results are doubtful; see the notes after them.", "values": {"electron_mass_mₑ": 0.49, "electron_masses_by_direction_mₑ": {"at 18° from [11−1]": 0.45, "at 22° from [1−10]": 0.48, "at 15° from c": 0.56}, "electron_density_of_states_mass_mₑ": 0.49, "effective_density_of_conduction_states_at_300_K_per_cm3": 8.6e+18, "conduction_bottom_at": "Γ", "distance_to_the_next_conduction_band_eV": 1.27, "hole_mass_mₑ": 9.0, "hole_masses_by_direction_mₑ": {"at 21° from [11−1]": 5.2, "at 17° from [1−1−1]": 11, "at 23° from [1−11]": 21}, "hole_density_of_states_mass_mₑ": 9.1, "effective_density_of_valence_states_at_300_K_per_cm3": 6.9e+20, "valence_top_at": "zone-boundary point k = (0, 0, 0.5)", "distance_to_the_next_valence_band_eV": 0.01}, "structure": {"cell": {"a": 6.758, "b": 6.799, "c": 7.029, "alpha": 61.56, "beta": 60.65, "gamma": 60.32}, "sites": [["Cs", "1a", 0, 0, 0], ["Cs", "2i", 0.2375, 0.2517, 0.2661], ["Tm", "1h", 0.5, 0.5, 0.5], ["F", "2i", 0.2333, 0.6667, 0.3399], ["F", "2i", 0.2693, 0.3218, 0.7998], ["F", "2i", 0.342, 0.7873, 0.6342]], "relaxed_in": "r²SCAN", "starting_structure": "a calculated one from the Alexandria database"}, "ground_state": {"method": "r²SCAN", "program": "our DFT code", "energy_above_hull_meV_per_atom": 0, "magnetic_order_without_4f_moments": "none"}, "notes_on_the_results": {"notes": ["The remaining notes are on the crystal's structure and ground state.", "Learned potentials relaxed some other structures of this formula and put them higher, and DFT didn't calculate them, so one may still be lower."], "on_the_method": {"known_error": "We have no test on bands as narrow as its holes', whose masses depend strongly on the functional, and whose real carriers often hop as small polarons."}}, "run_times": {"this_property": ["Our DFT code, r²SCAN single point with band energies, 5 runs (10 atoms, 48 k-points): from 6 s (bands at 112 k-points) to 16 s (bands at 308 k-points) on 16 vCPUs, summing to 53 s.", "BoltzTraP2, band interpolation and Boltzmann transport (10 atoms, 11 bands, 639 irreducible k-points): 10 s on 4 vCPUs (Intel Xeon).", "Together these used 15 vCPU-minutes."]}}